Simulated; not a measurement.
{"formula": "CoZnSn", "space_group": "Pnma", "property": "relaxed structure and formation energy", "method": {"name": "r²SCAN", "program": "dft", "known_error": "On magnetic metals in our tests, it missed measured formation enthalpies by 0.08 eV per atom and volumes by 2% on average. Its competing phases and elements may have used any of our builds. Put on one zero, their energies agreed within 0.13 meV per atom in nine of ten, but about one magnetic run in fifty ended in another state."}, "notes": ["A learned potential took the relaxation's first steps, and DFT finished it. No distortion of lower symmetry was looked for, except any that an order of spins or orbitals brings, so the crystal may be unstable against one.", "The values with spin–orbit coupling rest on a further run, with no atom moved and the spins started along c. All the others leave it out.", "The hull is built from a list of measured and predicted phases of these elements, in the same method. Most of those were relaxed by a learned potential and then loosely by DFT, which in a few left the potential's cell as it was.", "In our tests the cohesive energies of 22 transition metals missed by 0.4 eV per atom on average, and a compound carries its elements' errors in proportion.", "The states at the Fermi level are averaged over about 0.1 eV.", "Our list of phases has no other structure of this formula, so none was compared.", "r²SCAN puts the magnetic metals Cr, Fe and Co too low in energy beside many of their compounds, so one that has been made can seem unstable, most of all where that element is among its competing phases. In our tests, the formation energies of CoSb, Co₂P, Zr₂Co, HfCo₂, FeGe, FeSi and Cr₃Si lay about 0.1 to 0.2 eV per atom above measured ones, but those of Pt's alloys with Cr or Fe (CrPt₃, FePt, FePt₃ and Fe₃Pt) lay about as far below. r²SCAN puts grey tin, the reference for Sn, about 0.1 eV per atom too far below white tin, the metal (against the real difference in Mehl et al., arXiv:2010.07168). So a metal's formation energy can be about 0.1 eV too high for each Sn atom, as our fit to measured intermetallics also finds, with a wide scatter. That changes its energy above the hull only where elemental Sn is a competing phase."], "caution": "Some of these results are doubtful; see the notes after them.", "values": {"formation_energy_eV_per_atom": 0.043, "energy_above_hull_meV_per_atom": 81, "cohesive_energy_eV_per_atom": 3.11, "band_gap_eV": 0.0, "states_at_fermi_level_per_eV_per_atom": 0.55, "unenhanced_sommerfeld_coefficient_mJ_per_K2_per_mol_of_atoms": 1.29, "density_g_per_cm3": 8.04, "volume_Å3_per_atom": 16.74, "magnetic_order": "antiferromagnetic", "kind_of_order_is_decided_in_this_method": true, "net_moment_μB_per_formula_unit": 0.0, "formation_energy_with_spin_orbit_eV_per_atom": 0.043, "band_gap_with_spin_orbit_eV": 0.0, "states_at_fermi_level_with_spin_orbit_per_eV_per_atom": 0.55, "dimensions_of_bonding": 3, "is_polar": false, "nearest_neighbours_Å": {"Co–Zn": 2.48, "Co–Sn": 2.52}, "neighbours": {"Co": "4 Zn (1 at 2.48, 1 at 2.54 and 2 at 2.57 Å), 4 Sn (1 at 2.52, 1 at 2.53 and 2 at 2.58 Å) and 2 Co at 2.76 Å", "Zn": "4 Co (1 at 2.48, 1 at 2.54 and 2 at 2.57 Å) and 6 Sn at 2.80 to 3.04 Å", "Sn": "4 Co (1 at 2.52, 1 at 2.53 and 2 at 2.58 Å) and 6 Zn at 2.80 to 3.04 Å"}, "lowest_mixture_of_other_formulas": [{"formula": "Co2Zn3", "space_group": "P4_132", "share_of_atoms": 0.556, "formation_energy_eV_per_atom": -0.069, "structure_is_from": "our own calculations"}, {"formula": "Sn", "share_of_atoms": 0.333}, {"formula": "Co", "share_of_atoms": 0.111}], "energy_above_that_mixture_meV_per_atom": 81}, "structure": {"cell": {"a": 8.157, "b": 4.166, "c": 5.91}, "sites": [["Co", "4c", 0.1107, 0.25, 0.002], ["Zn", "4c", 0.3659, 0.25, 0.248], ["Sn", "4c", 0.3628, 0.25, 0.7565]], "relaxed_in": "r²SCAN", "before_relaxation": {"source": "a calculated one from the Alexandria database", "space_group": "Pnma", "cell": {"a": 8.247, "b": 4.186, "c": 5.951}, "sites": [["Co", "4c", 0.111, 0.25, 0.0015], ["Zn", "4c", 0.3667, 0.25, 0.2466], ["Sn", "4c", 0.3637, 0.25, 0.7577]]}}, "notes_on_the_results": {"notes": ["The formation energy is relative to ferromagnetic fcc Co (lower in r²SCAN than its usual form), hcp Zn and grey Sn.", "DFT often gives a metal weak moments that the real one lacks, so this one's may not be real."]}, "run_times": {"relaxation_and_ground_state": ["The learned potential PET-OMat, first guess at the structure, which DFT may not use (12 atoms): 15 s on 4 vCPUs (AMD EPYC).", "r²SCAN single point, 12 runs (12 atoms): from 17 s (180 k-points, light settings) to 53 s (168 k-points, spin-polarised, light settings) on 4 vCPUs (Intel Xeon), summing to 5.4 min.", "r²SCAN single point, 11 runs (spin-polarised): from 15 s to 45 s (both of those: 24 atoms, 90 k-points, light settings) on 16 vCPUs, summing to 5.5 min.", "r²SCAN relaxation, 3 runs (12 atoms, 200 k-points): from 15 s (5 steps) to 45 s (spin-polarised, 5 steps) on 16 vCPUs (Intel Xeon), summing to 79 s.", "r²SCAN single point with band energies (12 atoms, 420 k-points, bands at 204 k-points, spin-polarised): 90 s on 16 vCPUs (Intel Xeon).", "r²SCAN single point with density of states (12 atoms, 108 k-points, 864-point k-mesh for the density of states, spin-polarised): 71 s on 16 vCPUs (Intel Xeon).", "r²SCAN+SOC single point with density of states (12 atoms, 108 k-points, 864-point k-mesh for the density of states): 4.7 min on 16 vCPUs (Intel Xeon).", "Together these used 4.2 vCPU-hours."]}}